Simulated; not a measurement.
{"formula": "TbO2", "space_group": "Fm-3m", "property": "relaxed structure and ground state", "method": {"name": "revPBE", "program": "dft", "in_general": "The crystal is relaxed with density functional theory in a plane-wave PAW code, using revPBE, a GGA functional, with spin. DFT starts from a learned potential's guess (PET-MAD or PET-OMat) where that lies near the starting structure, and from the starting structure too where the guess goes far. A few collinear magnetic orders are tried wherever a moment survives, and the relaxation keeps the starting symmetry unless such an order lowers it. All this is at 0 K, for perfectly ordered crystals, without zero-point energy, spin–orbit coupling, a Hubbard U or long-range dispersion forces.", "caveats": ["Its ground states have the 4f electrons of Tb in the valence, without multiplets, so a moment is a spin moment alone."]}, "values": {"volume_Å3_per_atom": 12.79, "density_g_per_cm3": 8.26, "formation_energy_eV_per_atom": -2.861, "band_gap_eV": 0.63, "least_direct_gap_eV": 0.67, "magnetic_order": "antiferromagnetic", "net_spin_moment_μB_per_formula_unit": 0.0, "largest_atomic_spin_moment_μB": 6.21}, "structure": {"cell": {"a": 5.354}, "sites": [["Tb", "4a", 0, 0, 0], ["O", "8c", 0.25, 0.25, 0.25]], "relaxed_in": "revPBE", "starting_structure": "a calculated one from the Materials Project", "before_relaxation": {"space_group": "Fm-3m", "cell": {"a": 5.472}, "sites": [["Tb", "4a", 0, 0, 0], ["O", "8c", 0.25, 0.25, 0.25]]}}, "notes_on_the_results": {"notes": ["Relaxed TbO₂: space group Fm-3m, 3 atoms in the primitive cell, 12.79 Å³ per atom, 8.26 g/cm³", "Neighbours: Tb has 8 O at 2.32 Å [TbO₈ cube]. O has 4 Tb at 2.32 Å. The shortest Tb–Tb distance is 3.79 Å.", "Formation energy: −2.861 eV per atom, from hcp Tb (space group P6_3/mmc, antiferromagnetic in revPBE) and O₂ molecules.", "Tb's 4f electrons are in the valence, without spin–orbit coupling or multiplets, so its moment is a spin moment alone.", "Magnetism: antiferromagnetic, with no net moment. Spins are opposed in half of the Tb–Tb pairs at 3.79 Å and in all at 5.35 Å. The spins form alternating (111) layers, 3.1 Å apart. The moments within atomic spheres, whose radii are about 0.4 of each atom's shortest bond and so grow with it, are Tb ±6.21, O ±0.13 μB.", "This is the lowest state found from five collinear starts. On the structure relaxed from parallel spins, rougher runs with fewer k-points give the states these energies in meV per Tb, by the share of Tb–Tb pairs that are opposed: this order (half at 3.79 Å and all at 5.36 Å), −26; 2/3 at 3.79 Å and 1/3 at 5.36 Å, −23; 2/3 at 3.79 Å and none at 5.36 Å, −18.0; 1/3 at 3.79 Å and 1/3 at 5.36 Å, −12.5; parallel, 0. With each relaxed and with the full k-points, this state lies 27 meV per Tb below parallel spins. In the list, the state at −18.0 is a metal.", "This order strains the crystal by up to 0.3%, which is averaged out in the structure above.", "Band gap (revPBE): 0.63 eV, indirect. The least direct gap is 0.67 eV. That is in the zone of the magnetic cell, which is twice as large as the crystal's primitive cell and folds its bands."]}, "run_times": {"this_calculation": ["The learned potential PET-OMat, first guess at the structure, which DFT may not use (3 atoms): 10 s on 4 vCPUs (Intel Xeon).", "revPBE single point, 10 runs (spin-polarised): from 2 s (3 atoms, 6×6×6 k-mesh) to 10 s (6 atoms, 500 k-points) on 4 vCPUs (Intel Xeon), summing to 56 s.", "revPBE relaxation, 2 runs (spin-polarised, 5 steps): 9 s (3 atoms, 432 k-points) and 25 s (6 atoms, 500 k-points) on 4 vCPUs (Intel Xeon).", "revPBE single point with band energies, 3 runs (6 atoms, 500 k-points, spin-polarised): from 10 s (bands at 23 k-points) to 18 s (bands at 156 k-points) on 4 vCPUs (Intel Xeon), summing to 39 s.", "Together these used 9.3 vCPU-minutes."]}}